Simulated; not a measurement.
{"formula": "HfCuSiAs", "space_group": "P4/nmm", "property": "surface energy and work function", "of": {"face": "(1 0 1)", "termination": "As, with CuSi at 0.61 Å beneath it as cut"}, "method": {"name": "r²SCAN on a slab", "program": "dft", "known_error": "In our r²SCAN tests, work functions were 0.2 eV too low on average and up to 0.7 (37 faces of 16 crystals), and five elements' mean surface energies within 21% of measurement; compounds' are untested."}, "notes": ["The surface stress is rough: in our test on one face of a metal, it went from 0.8 to 1.9 N/m with the mesh and the thickness.", "The cut breaks 10.7 Hf–As (2.75 Å), 5.3 Cu–As (2.50 Å), 5.3 Cu–Cu (2.56 Å), 5.3 Hf–Cu (3.27 Å), 5.3 Hf–Hf (3.62 Å), 5.3 Hf–Si (2.78 Å) and 5.3 Si–Si (2.56 Å) bonds per nm², for the two new faces together.", "The slab is bare and stoichiometric. A learned potential (PET-OMat) chose its cut and starting positions, from which r²SCAN relaxed it. A reconstruction may have been missed, and no other thickness was tried.", "The values leave out spin–orbit coupling."], "structure": {"origin_choice": 2, "cell": {"a": 3.622, "c": 9.675}, "sites": [["Hf", "2c", 0.25, 0.25, 0.2813], ["Cu", "2a", 0.75, 0.25, 0], ["Si", "2b", 0.75, 0.25, 0.5], ["As", "2c", 0.25, 0.25, 0.8211]], "relaxed_in": "r²SCAN", "starting_structure": "a calculated one from the Materials Project", "slab": {"atoms": 32, "thickness_A": 13.6, "surface_cell": {"a": 3.62, "b": 10.33, "gamma": 90.0}}}, "values": {"surface_energy_J_per_m2": 1.64, "work_function_eV": 4.98, "tensile_surface_stress_averaged_over_directions_N_per_m": 1.7, "outer_atoms_move_out_from_slab_middle_A": {"As": 0.14}}, "ground_state": {"method": "r²SCAN", "program": "dft", "energy_above_hull_meV_per_atom": 12, "magnetic_order": "none"}, "run_times": {"this_property": ["The learned potential PET-OMat, first guess at the structure, which DFT may not use (8 atoms): 7 s on 4 vCPUs (Intel Xeon).", "The learned potential PET-OMat, screening and relaxations of candidate slabs, 3 runs (at most 112 atoms): from 26 s (1 face) to 2.3 min (12 faces) on 16 vCPUs, summing to 3.5 min.", "r²SCAN relaxation in a fixed cell (16 atoms, 100 k-points, cell with vacuum, 5 steps): 2.4 min on 4 vCPUs (AMD EPYC 7R43).", "r²SCAN single point, 2 runs: 16 s (8 atoms, 1,575 k-points) and 29 s (16 atoms, 225 k-points, cell with vacuum) on 4 vCPUs (AMD EPYC).", "r²SCAN relaxation in a fixed cell, 2 runs (40 k-points, cell with vacuum): 47 s (24 atoms, 6 steps) and 81 s (32 atoms, 5 steps) on 16 vCPUs (Intel Xeon).", "r²SCAN single point, 2 runs (90 k-points, cell with vacuum): 49 s (24 atoms) and 66 s (32 atoms) on 16 vCPUs (Intel Xeon).", "r²SCAN single point, 2 runs (8 atoms): 55 s (1,620 k-points) and 84 s (1,800 k-points) on 4 vCPUs (Intel Xeon).", "Together these used 2.4 vCPU-hours.", "These runs were for 3 cuts of its faces together."]}}